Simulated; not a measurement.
{"formula": "Hf6Zn5Ga", "space_group": "Immm", "property": "orbital make-up of the electronic states", "method": {"name": "r²SCAN, with Löwdin's projections of the states", "program": "our DFT code", "known_error": "In our tests on 61 crystals, our DFT code and VASP agreed within 0.05 eV on a centre and 1 point on a share nine times in ten, but another choice of orbitals often changes a share by 10 to 60% of itself, and typically moves a centre by 0.1 eV, or by 0.3 for an early metal's d and 0.7 for a metal's p."}, "notes": ["Our DFT code projects the states on free atoms' orbitals, made orthogonal by Löwdin's method, and our own script averages over energy, so counts and shares are approximate.", "A shell's centre is the mean energy of the middle 80% of its filled states, over all its element's atoms, and its marks are the means around their 10% and 90% points. Its count includes its share of the bonds, so a formally empty shell has one too.", "In our tests against measurement (in arXiv:1505.05245 and arXiv:2007.11150), r²SCAN put the d states of Zn and Cd 1.6 to 3.2 eV too high.", "Energies are from the Fermi level, and states are counted down to −17 eV. A shell may have gaps between its marks, so its centre is a mean and needn't be a level. Weight in a distant band can pull a mark far out, and the centre too.", "Densities of states are of both spins, and are converged to about 5%, except beside narrow peaks and in dips. Those at the Fermi level are averaged over about 0.1 eV, so beside a steep edge they take in its tail.", "The rest of the states lies in shells that aren't named, such as most elements' outer s, or in no orbital, as between the atoms. Most metals' empty p shells aren't projected on, so their neighbours' counts and shares take in part of that weight.", "These states are calculated without spin–orbit coupling, which would split Hf 5d."], "values": {"filled_shells": {"Hf 5d": {"electrons_per_atom": 3.5, "centre_eV": -2.32, "lower_mark_eV": -6.0, "upper_mark_eV": -0.6}, "Zn 3d": {"electrons_per_atom": 9.9, "centre_eV": -7.76, "lower_mark_eV": -7.9, "upper_mark_eV": -7.5}, "Ga 4s": {"electrons_per_atom": 1.1, "centre_eV": -7.43, "lower_mark_eV": -9.1, "upper_mark_eV": -4.5}, "Ga 4p": {"electrons_per_atom": 2.7, "centre_eV": -3.18, "lower_mark_eV": -6.6, "upper_mark_eV": -1.2}}, "states_at_the_fermi_level_per_eV_per_atom": 0.41, "mean_states_per_eV_per_atom_in_ranges_from_the_fermi_level": {"−1.5 to 0 eV": 0.6, "−0.3 to 0 eV": 0.22, "0 to 0.3 eV": 0.61, "0 to 1.5 eV": 0.75}, "shares_at_the_fermi_level_percent": {"Hf 5d": 82, "Ga 4p": 3, "Zn 3d": 1, "the rest": 13}, "states_at_the_fermi_level_per_eV_per_atom_of_its_element": {"Hf 5d": 0.67, "Zn 3d": 0.013, "Ga 4s": 0.015, "Ga 4p": 0.16}}, "structure": {"cell": {"a": 4.659, "b": 6.533, "c": 13.971}, "sites": [["Hf", "4g", 0, 0.2492, 0], ["Hf", "8l", 0, 0.2503, 0.3333], ["Zn", "2b", 0, 0.5, 0.5], ["Zn", "4i", 0, 0, 0.1669], ["Zn", "4j", 0.5, 0, 0.3304], ["Ga", "2c", 0.5, 0.5, 0]], "relaxed_in": "r²SCAN", "starting_structure": "a calculated one from the Alexandria database"}, "ground_state": {"method": "r²SCAN", "program": "our DFT code", "energy_above_hull_meV_per_atom": 52, "magnetic_order": "none"}, "notes_on_the_results": {"notes": ["Within 1.5 eV of the Fermi level the density of states, per eV and atom and averaged over about 0.1 eV, is highest (1.07) at −1.15 eV. It stays above half of that from −1.53 to −0.63 eV, which reaches beyond those 1.5 eV. Within 1.5 eV of the Fermi level it is lowest (0.16) at −0.20 eV."]}, "run_times": {"this_property": ["Our DFT code, r²SCAN single point with density of states (12 atoms, 8×8×8 k-mesh, 15×15×15 k-mesh for the density of states): 4.2 min on 16 vCPUs (Intel Xeon)."]}}